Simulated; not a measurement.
{"series": "Core levels after adsorption of iPrOH on monoclinic HfO₂(-111)", "what_changes": "how the surface is ended", "about": "These values are gathered from the members' own records, and the series may have further members that aren't given here. A pair of members is compared in the methods that have both. The methods disagree on it if two put it in opposite orders, each by more than any stated margin, and it's otherwise too close to tell if one is within that margin. Signs are counted likewise. A percentage is null where the mean size is within the margin. Agreement between methods doesn't show that they're right.", "quantities": [{"quantity": "O 1s binding energy from the clean face's vacuum level, in eV", "methods_and_checks": ["Plane-wave PAW DFT in VASP 6.6.1, as the difference of total energies with and without a core hole, corrected on a surface for the hole's periodic images. Each functional takes the same structure, which r²SCAN+rVV10 in our DFT code relaxed, mostly from a learned potential's proposal. Each element's binding energies are tied to one measured line, so the functionals' agreement on their size shows little, and it's their changes between members that test them. The runs have a frozen core, and on our test molecules r²SCAN's 2p shifts of Al, Si, P and S were on average 6 to 7% larger than all-electron PySCF's, by up to 0.6 eV, and some metals' were off by as large a share or more. A small shift whose initial- and final-state parts nearly cancel can be off by a larger one. A member with unlike atoms of an element gives the sort that its note names. Unless the quantity names an element, that atom can be of another element from one member to the next, as the one that binds comes first. Outside metals each face has its own zero, its vacuum level, so a change of binding energy between faces includes that of their potentials, and spectra wouldn't show it as it stands. Members can differ in their site and coverage, and their own records have the known errors."], "members": [{"member": "bare monoclinic HfO₂(-111)", "note": "1s of O in iPrOH, bonded to H and C, and to Hf of the surface; its sort is unchecked against measurements", "r²SCAN": 537.69, "HSE06": 537.69, "PBEsol": 537.74}, {"member": "fluorinated monoclinic HfO₂(-111), with 18.3 F per nm²", "note": "1s of O in iPrOH, bonded to H and C, and to Hf of the surface; its sort is unchecked against measurements", "r²SCAN": 539.55, "HSE06": 539.61, "PBEsol": 539.51}, {"member": "hydroxylated monoclinic HfO₂(-111), with 2.3 terminal OH and 2.3 bridging OH per nm²", "note": "1s of O in iPrOH, bonded to H and C, and to Hf of the surface; its sort is unchecked against measurements", "r²SCAN": 537.62, "HSE06": 537.63, "PBEsol": 537.63}, {"member": "hydroxylated monoclinic HfO₂(-111), with 2.3 terminal OH, 2.3 bridging OH and 2.3 H₂O per nm²", "note": "1s of O in iPrOH, bonded to H and C, and to Hf of the surface; its sort is unchecked against measurements", "r²SCAN": 538.02, "HSE06": 538.04, "PBEsol": 538.02}], "agreement": {"margin": 0.1, "all methods": {"on_each_member's_sign": {"agree": 4, "disagree": 0}, "on_each_pair's_order": {"agree": 5, "disagree": 0, "too_close_to_tell": 1}}, "HSE06 against r²SCAN": {"on_each_member's_sign": {"agree": 4, "disagree": 0}, "on_each_pair's_order": {"agree": 5, "disagree": 0, "too_close_to_tell": 1}, "mean_difference": 0.0225, "mean_absolute_difference_as_percent_of_the_mean_size": 0.0, "mean_absolute_difference_in_changes_between_members_as_percent_of_their_mean_size": 3.1}, "PBEsol against r²SCAN": {"on_each_member's_sign": {"agree": 4, "disagree": 0}, "on_each_pair's_order": {"agree": 5, "disagree": 0, "too_close_to_tell": 1}, "mean_difference": 0.005, "mean_absolute_difference_as_percent_of_the_mean_size": 0.0, "mean_absolute_difference_in_changes_between_members_as_percent_of_their_mean_size": 4.6}}}, {"quantity": "shift from free iPrOH's O bonded to H and C, in eV", "methods_and_checks": ["Plane-wave PAW DFT in VASP 6.6.1, as the difference of total energies with and without a core hole, corrected on a surface for the hole's periodic images. Each functional takes the same structure, which r²SCAN+rVV10 in our DFT code relaxed, mostly from a learned potential's proposal. Each element's binding energies are tied to one measured line, so the functionals' agreement on their size shows little, and it's their changes between members that test them. The runs have a frozen core, and on our test molecules r²SCAN's 2p shifts of Al, Si, P and S were on average 6 to 7% larger than all-electron PySCF's, by up to 0.6 eV, and some metals' were off by as large a share or more. A small shift whose initial- and final-state parts nearly cancel can be off by a larger one. A member with unlike atoms of an element gives the sort that its note names. Unless the quantity names an element, that atom can be of another element from one member to the next, as the one that binds comes first. Outside metals each face has its own zero, its vacuum level, so a change of binding energy between faces includes that of their potentials, and spectra wouldn't show it as it stands. Members can differ in their site and coverage, and their own records have the known errors."], "members": [{"member": "bare monoclinic HfO₂(-111)", "note": "1s of O in iPrOH, bonded to H and C, and to Hf of the surface; counted from free iPrOH's O bonded to H and C; its sort is unchecked against measurements", "r²SCAN": -0.8, "HSE06": -0.81, "PBEsol": -0.82}, {"member": "fluorinated monoclinic HfO₂(-111), with 18.3 F per nm²", "note": "1s of O in iPrOH, bonded to H and C, and to Hf of the surface; counted from free iPrOH's O bonded to H and C; its sort is unchecked against measurements", "r²SCAN": 1.06, "HSE06": 1.12, "PBEsol": 0.94}, {"member": "hydroxylated monoclinic HfO₂(-111), with 2.3 terminal OH and 2.3 bridging OH per nm²", "note": "1s of O in iPrOH, bonded to H and C, and to Hf of the surface; counted from free iPrOH's O bonded to H and C; its sort is unchecked against measurements", "r²SCAN": -0.87, "HSE06": -0.86, "PBEsol": -0.93}, {"member": "hydroxylated monoclinic HfO₂(-111), with 2.3 terminal OH, 2.3 bridging OH and 2.3 H₂O per nm²", "note": "1s of O in iPrOH, bonded to H and C, and to Hf of the surface; counted from free iPrOH's O bonded to H and C; its sort is unchecked against measurements", "r²SCAN": -0.47, "HSE06": -0.45, "PBEsol": -0.55}], "agreement": {"margin": 0.1, "all methods": {"on_each_member's_sign": {"agree": 4, "disagree": 0}, "on_each_pair's_order": {"agree": 5, "disagree": 0, "too_close_to_tell": 1}}, "HSE06 against r²SCAN": {"on_each_member's_sign": {"agree": 4, "disagree": 0}, "on_each_pair's_order": {"agree": 5, "disagree": 0, "too_close_to_tell": 1}, "mean_difference": 0.02, "mean_absolute_difference_as_percent_of_the_mean_size": 3.1, "mean_absolute_difference_in_changes_between_members_as_percent_of_their_mean_size": 3.6}, "PBEsol against r²SCAN": {"on_each_member's_sign": {"agree": 4, "disagree": 0}, "on_each_pair's_order": {"agree": 5, "disagree": 0, "too_close_to_tell": 1}, "mean_difference": -0.07, "mean_absolute_difference_as_percent_of_the_mean_size": 8.8, "mean_absolute_difference_in_changes_between_members_as_percent_of_their_mean_size": 5.2}}}, {"quantity": "C 1s binding energy from the clean face's vacuum level, in eV", "methods_and_checks": ["Plane-wave PAW DFT in VASP 6.6.1, as the difference of total energies with and without a core hole, corrected on a surface for the hole's periodic images. Each functional takes the same structure, which r²SCAN+rVV10 in our DFT code relaxed, mostly from a learned potential's proposal. Each element's binding energies are tied to one measured line, so the functionals' agreement on their size shows little, and it's their changes between members that test them. The runs have a frozen core, and on our test molecules r²SCAN's 2p shifts of Al, Si, P and S were on average 6 to 7% larger than all-electron PySCF's, by up to 0.6 eV, and some metals' were off by as large a share or more. A small shift whose initial- and final-state parts nearly cancel can be off by a larger one. A member with unlike atoms of an element gives the sort that its note names. Unless the quantity names an element, that atom can be of another element from one member to the next, as the one that binds comes first. Outside metals each face has its own zero, its vacuum level, so a change of binding energy between faces includes that of their potentials, and spectra wouldn't show it as it stands. Members can differ in their site and coverage, and their own records have the known errors."], "members": [{"member": "bare monoclinic HfO₂(-111)", "note": "1s of C in iPrOH, bonded to H, O and 2 C; its sort is unchecked against measurements", "r²SCAN": 291.91, "HSE06": 291.99, "PBEsol": 291.9}, {"member": "fluorinated monoclinic HfO₂(-111), with 18.3 F per nm²", "note": "1s of C in iPrOH, bonded to H, O and 2 C; its sort is unchecked against measurements", "r²SCAN": 292.86, "HSE06": 292.98, "PBEsol": 292.82}, {"member": "hydroxylated monoclinic HfO₂(-111), with 2.3 terminal OH and 2.3 bridging OH per nm²", "note": "1s of C in iPrOH, bonded to H, O and 2 C; its sort is unchecked against measurements", "r²SCAN": 291.67, "HSE06": 291.75, "PBEsol": 291.65}, {"member": "hydroxylated monoclinic HfO₂(-111), with 2.3 terminal OH, 2.3 bridging OH and 2.3 H₂O per nm²", "note": "1s of C in iPrOH, bonded to H, O and 2 C; its sort is unchecked against measurements", "r²SCAN": 291.88, "HSE06": 291.97, "PBEsol": 291.85}], "agreement": {"margin": 0.1, "all methods": {"on_each_member's_sign": {"agree": 4, "disagree": 0}, "on_each_pair's_order": {"agree": 5, "disagree": 0, "too_close_to_tell": 1}}, "HSE06 against r²SCAN": {"on_each_member's_sign": {"agree": 4, "disagree": 0}, "on_each_pair's_order": {"agree": 5, "disagree": 0, "too_close_to_tell": 1}, "mean_difference": 0.0925, "mean_absolute_difference_as_percent_of_the_mean_size": 0.0, "mean_absolute_difference_in_changes_between_members_as_percent_of_their_mean_size": 3.6}, "PBEsol against r²SCAN": {"on_each_member's_sign": {"agree": 4, "disagree": 0}, "on_each_pair's_order": {"agree": 5, "disagree": 0, "too_close_to_tell": 1}, "mean_difference": -0.025, "mean_absolute_difference_as_percent_of_the_mean_size": 0.0, "mean_absolute_difference_in_changes_between_members_as_percent_of_their_mean_size": 2.8}}}, {"quantity": "shift from free iPrOH's C bonded to H, O and 2 C, in eV", "methods_and_checks": ["Plane-wave PAW DFT in VASP 6.6.1, as the difference of total energies with and without a core hole, corrected on a surface for the hole's periodic images. Each functional takes the same structure, which r²SCAN+rVV10 in our DFT code relaxed, mostly from a learned potential's proposal. Each element's binding energies are tied to one measured line, so the functionals' agreement on their size shows little, and it's their changes between members that test them. The runs have a frozen core, and on our test molecules r²SCAN's 2p shifts of Al, Si, P and S were on average 6 to 7% larger than all-electron PySCF's, by up to 0.6 eV, and some metals' were off by as large a share or more. A small shift whose initial- and final-state parts nearly cancel can be off by a larger one. A member with unlike atoms of an element gives the sort that its note names. Unless the quantity names an element, that atom can be of another element from one member to the next, as the one that binds comes first. Outside metals each face has its own zero, its vacuum level, so a change of binding energy between faces includes that of their potentials, and spectra wouldn't show it as it stands. Members can differ in their site and coverage, and their own records have the known errors."], "members": [{"member": "bare monoclinic HfO₂(-111)", "note": "1s of C in iPrOH, bonded to H, O and 2 C; counted from free iPrOH's C bonded to H, O and 2 C; its sort is unchecked against measurements", "r²SCAN": -0.34, "HSE06": -0.32, "PBEsol": -0.41}, {"member": "fluorinated monoclinic HfO₂(-111), with 18.3 F per nm²", "note": "1s of C in iPrOH, bonded to H, O and 2 C; counted from free iPrOH's C bonded to H, O and 2 C; its sort is unchecked against measurements", "r²SCAN": 0.61, "HSE06": 0.67, "PBEsol": 0.51}, {"member": "hydroxylated monoclinic HfO₂(-111), with 2.3 terminal OH and 2.3 bridging OH per nm²", "note": "1s of C in iPrOH, bonded to H, O and 2 C; counted from free iPrOH's C bonded to H, O and 2 C; its sort is unchecked against measurements", "r²SCAN": -0.58, "HSE06": -0.55, "PBEsol": -0.66}, {"member": "hydroxylated monoclinic HfO₂(-111), with 2.3 terminal OH, 2.3 bridging OH and 2.3 H₂O per nm²", "note": "1s of C in iPrOH, bonded to H, O and 2 C; counted from free iPrOH's C bonded to H, O and 2 C; its sort is unchecked against measurements", "r²SCAN": -0.37, "HSE06": -0.33, "PBEsol": -0.46}], "agreement": {"margin": 0.1, "all methods": {"on_each_member's_sign": {"agree": 4, "disagree": 0}, "on_each_pair's_order": {"agree": 5, "disagree": 0, "too_close_to_tell": 1}}, "HSE06 against r²SCAN": {"on_each_member's_sign": {"agree": 4, "disagree": 0}, "on_each_pair's_order": {"agree": 5, "disagree": 0, "too_close_to_tell": 1}, "mean_difference": 0.0375, "mean_absolute_difference_as_percent_of_the_mean_size": 7.9, "mean_absolute_difference_in_changes_between_members_as_percent_of_their_mean_size": 3.6}, "PBEsol against r²SCAN": {"on_each_member's_sign": {"agree": 4, "disagree": 0}, "on_each_pair's_order": {"agree": 5, "disagree": 0, "too_close_to_tell": 1}, "mean_difference": -0.085, "mean_absolute_difference_as_percent_of_the_mean_size": 17.9, "mean_absolute_difference_in_changes_between_members_as_percent_of_their_mean_size": 2.8}}}, {"quantity": "shift from free iPrOH's C bonded to 3 H and C, in eV", "methods_and_checks": ["Plane-wave PAW DFT in VASP 6.6.1, as the difference of total energies with and without a core hole, corrected on a surface for the hole's periodic images. Each functional takes the same structure, which r²SCAN+rVV10 in our DFT code relaxed, mostly from a learned potential's proposal. Each element's binding energies are tied to one measured line, so the functionals' agreement on their size shows little, and it's their changes between members that test them. The runs have a frozen core, and on our test molecules r²SCAN's 2p shifts of Al, Si, P and S were on average 6 to 7% larger than all-electron PySCF's, by up to 0.6 eV, and some metals' were off by as large a share or more. A small shift whose initial- and final-state parts nearly cancel can be off by a larger one. A member with unlike atoms of an element gives the sort that its note names. Unless the quantity names an element, that atom can be of another element from one member to the next, as the one that binds comes first. Outside metals each face has its own zero, its vacuum level, so a change of binding energy between faces includes that of their potentials, and spectra wouldn't show it as it stands. Members can differ in their site and coverage, and their own records have the known errors."], "members": [{"member": "bare monoclinic HfO₂(-111)", "note": "1s of C in iPrOH, bonded to 3 H and C; counted from free iPrOH's C bonded to 3 H and C (the mean of 2 such atoms, at 290.64 eV in r²SCAN, which lie from 290.56 to 290.73); its sort is unchecked against measurements", "r²SCAN": -0.29, "HSE06": -0.27, "PBEsol": -0.34}, {"member": "fluorinated monoclinic HfO₂(-111), with 18.3 F per nm²", "note": "1s of C in iPrOH, bonded to 3 H and C; counted from free iPrOH's C bonded to 3 H and C (the mean of 2 such atoms, at 290.64 eV in r²SCAN, which lie from 290.56 to 290.73); its sort is unchecked against measurements", "r²SCAN": 0.4, "HSE06": 0.43, "PBEsol": 0.32}, {"member": "hydroxylated monoclinic HfO₂(-111), with 2.3 terminal OH and 2.3 bridging OH per nm²", "note": "1s of C in iPrOH, bonded to 3 H and C; counted from free iPrOH's C bonded to 3 H and C (the mean of 2 such atoms, at 290.64 eV in r²SCAN, which lie from 290.56 to 290.73); its sort is unchecked against measurements", "r²SCAN": -0.45, "HSE06": -0.43, "PBEsol": -0.51}, {"member": "hydroxylated monoclinic HfO₂(-111), with 2.3 terminal OH, 2.3 bridging OH and 2.3 H₂O per nm²", "note": "1s of C in iPrOH, bonded to 3 H and C; counted from free iPrOH's C bonded to 3 H and C; its sort is unchecked against measurements. Of its like atoms that share a line, only the one with the hole gives the shift. They differ in the gas, so a step to another member can include a change of atom.", "r²SCAN": -0.34, "HSE06": -0.32, "PBEsol": -0.41}], "agreement": {"margin": 0.1, "all methods": {"on_each_member's_sign": {"agree": 4, "disagree": 0}, "on_each_pair's_order": {"agree": 4, "disagree": 0, "too_close_to_tell": 2}}, "HSE06 against r²SCAN": {"on_each_member's_sign": {"agree": 4, "disagree": 0}, "on_each_pair's_order": {"agree": 5, "disagree": 0, "too_close_to_tell": 1}, "mean_difference": 0.0225, "mean_absolute_difference_as_percent_of_the_mean_size": 6.1, "mean_absolute_difference_in_changes_between_members_as_percent_of_their_mean_size": 1.2}, "PBEsol against r²SCAN": {"on_each_member's_sign": {"agree": 4, "disagree": 0}, "on_each_pair's_order": {"agree": 4, "disagree": 0, "too_close_to_tell": 2}, "mean_difference": -0.065, "mean_absolute_difference_as_percent_of_the_mean_size": 17.6, "mean_absolute_difference_in_changes_between_members_as_percent_of_their_mean_size": 3.8}}}, {"quantity": "shift from the substrate's own line, of a surface atom that the species has changed, in eV", "methods_and_checks": ["Plane-wave PAW DFT in VASP 6.6.1, as the difference of total energies with and without a core hole, corrected on a surface for the hole's periodic images. Each functional takes the same structure, which r²SCAN+rVV10 in our DFT code relaxed, mostly from a learned potential's proposal. Each element's binding energies are tied to one measured line, so the functionals' agreement on their size shows little, and it's their changes between members that test them. The runs have a frozen core, and on our test molecules r²SCAN's 2p shifts of Al, Si, P and S were on average 6 to 7% larger than all-electron PySCF's, by up to 0.6 eV, and some metals' were off by as large a share or more. A small shift whose initial- and final-state parts nearly cancel can be off by a larger one. A member with unlike atoms of an element gives the sort that its note names. Unless the quantity names an element, that atom can be of another element from one member to the next, as the one that binds comes first. Outside metals each face has its own zero, its vacuum level, so a change of binding energy between faces includes that of their potentials, and spectra wouldn't show it as it stands. Members can differ in their site and coverage, and their own records have the known errors."], "members": [{"member": "bare monoclinic HfO₂(-111)", "note": "4f7/2 of surface Hf bonded to 6 O, and to O of the species; its sort is unchecked against measurements", "r²SCAN": 0.06, "HSE06": 0.08, "PBEsol": 0.04}, {"member": "fluorinated monoclinic HfO₂(-111), with 18.3 F per nm²", "note": "4f7/2 of surface Hf bonded to 3 O and 4 F, and to O of the species; its sort is unchecked against measurements", "r²SCAN": 0.97, "HSE06": 1.02, "PBEsol": 0.92}, {"member": "hydroxylated monoclinic HfO₂(-111), with 2.3 terminal OH and 2.3 bridging OH per nm²", "note": "4f7/2 of surface Hf bonded to 6 O, and to O of the species; its sort is unchecked against measurements", "r²SCAN": 0.16, "HSE06": 0.18, "PBEsol": 0.15}, {"member": "hydroxylated monoclinic HfO₂(-111), with 2.3 terminal OH, 2.3 bridging OH and 2.3 H₂O per nm²", "note": "4f7/2 of surface Hf bonded to 6 O, and to O of the species; its sort is unchecked against measurements", "r²SCAN": 0.28, "HSE06": 0.31, "PBEsol": 0.26}], "agreement": {"margin": 0.1, "all methods": {"on_each_member's_sign": {"agree": 3, "disagree": 0, "too_close_to_tell": 1}, "on_each_pair's_order": {"agree": 5, "disagree": 0, "too_close_to_tell": 1}}, "HSE06 against r²SCAN": {"on_each_member's_sign": {"agree": 3, "disagree": 0, "too_close_to_tell": 1}, "on_each_pair's_order": {"agree": 5, "disagree": 0, "too_close_to_tell": 1}, "mean_difference": 0.03, "mean_absolute_difference_as_percent_of_the_mean_size": 8.2, "mean_absolute_difference_in_changes_between_members_as_percent_of_their_mean_size": 3.5}, "PBEsol against r²SCAN": {"on_each_member's_sign": {"agree": 3, "disagree": 0, "too_close_to_tell": 1}, "on_each_pair's_order": {"agree": 5, "disagree": 0, "too_close_to_tell": 1}, "mean_difference": -0.025, "mean_absolute_difference_as_percent_of_the_mean_size": 6.8, "mean_absolute_difference_in_changes_between_members_as_percent_of_their_mean_size": 4.2}}}]}